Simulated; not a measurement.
{"subject": "A step of wet etching: the Si–N bond of Si(OH)₂–NH in the ring Si(OH)₂NH(SiH₂NH)₂, attacked in water by HF₂⁻, with 3 further water molecules", "context": "The cluster is a free molecule that stands for one site of silicon nitride, with no lattice to hold it. The etchant is met in buffered and dilute HF. Clusters and etchants are crossed systematically, so this needn't be a workable etch, and one step's rate isn't a film's etch rate.", "cluster_smiles": "O[Si:1]1(O)N[SiH2]N[SiH2][NH:2]1", "etchant_smiles": "[F-:3].F", "numbered_atoms": "1 is the centre, 2 leaves it, and 3 or an atom like it attacks. Protons on N, O, S and halogens are free to move, so the names are of the starting forms.", "total_charge": -1, "method": {"search": "A learned potential (OrbMol-v2), with a correction for the solvent that we fitted to DFT, searched at random for the complexes, intermediates and saddles, with protons passing directly or by way of the other molecules. It kept only paths on which the named etchant breaks the named bond, though a water may bind the centre too, and which leave the cluster's other bonds whole. So an attack by another of the molecules, on another bond or on a capping group may be faster. Most of that search ran on a quicker network that we taught to copy the potential, which then refined the lowest. All structures are closed shells, so no path by way of radicals, or of the solid's own electrons and holes, was searched.", "structures_and_vibrations": "B3LYP-D4 in PySCF, in a C-PCM continuum of water with SMD's radii (but at least 2 Å for metals), then converged the lowest candidates, followed each saddle downhill to both its ends by relaxations in short steps, and gave the vibrations, by differences of its forces. Its basis is def2-SVP on H to F, and def2-TZVP on heavier atoms without the main groups' f functions, with diffuse functions on N, chalcogens and halogens. Every structure, vibration and energy here is from DFT or beyond. ", "energies": "Final energies are single points by PySCF, in the def2-TZVPD basis with density fitting, in SMD's continuum of water at 25 °C, with SMD18's radii for Br and I and at least 2 Å for each metal. Elements past Kr have def2's scalar-relativistic core potentials, and there is no other relativity, no spin–orbit coupling and no counterpoise correction. The second continuum is C-PCM, with 1.2 times the van der Waals radii (1.32 Å for H, and at least 2.4 Å for metals) and no surface tensions. The values in a vacuum are on the same structures. There most ions with two or more negative charges don't bind their last electrons, which only the basis holds in. CCSD(T) is a composite estimate of its basis limit in a vacuum, with ωB97M-V's solvation energy added: Hartree–Fock in quadruple zeta, MP2's correlation extrapolated from triple and quadruple zeta (both by PySCF), and Psi4's DLPNO-CCSD(T) less its local MP2 in triple zeta, with its normal cut-offs, but for a tight one on pairs and looser ones on triples. The bases are jun-cc-pV(n+d)Z for H, B to F and Al to Cl, cc-pwCVnZ for the d block, and aug-cc-pwCVnZ less its highest diffuse shell for the heavier p block, with core potentials from Cu on. The d block's outer cores and the heavier p block's d shells are correlated, and other cores are frozen. On 14 small reactions of ours, the local approximation was 0.014 eV (0.6% of their mean size) from canonical CCSD(T) on average, and at most 0.04 eV (3%), and bound every complex a little too weakly.", "charges_and_bond_orders": "Charges, Wiberg's bond orders (both in intrinsic atomic orbitals) and frontier levels are ωB97M-V's in SMD. Atoms are numbered by their lines in that point's own structure, and angles are in degrees.", "free_energies": "A free energy adds to each method's energy the zero-point and thermal terms of a rigid rotor and harmonic oscillator, with Grimme's free-rotor entropy for soft modes, at 1 mol/L. Each state is the lowest arrangement that was found for it, with no symmetry number or entropy of conformers, so values are for one bond. Changes of conformer and of hydrogen bonds, the moves of protons away from an intermediate's centre or within the reactants' and products' complexes, and a metal's uptake of water are all taken to be fast.", "barriers_and_rates": "The barrier is the largest rise in free energy along the path, from the separate reactants, their complex, or any intermediate that is reached before that rise's top. B3LYP-D4, with estimated thermal terms, judges which minima off the path are so reached. But where such a minimum seemed deep enough to raise the barrier, and its way in lay within about 30 kJ/mol of that top, ωB97M-V at 25 °C settles it for all methods. Every method's barrier is along the path that is lowest by ωB97M-V, which needn't be its own lowest. Rates are Eyring's, with no tunnelling or recrossing. The continuum is that of pure water at 25 °C at every temperature, which is a rough stand-in for a hot or concentrated bath, and its own entropy is counted in the energy. Bringing molecules together costs a gas's entropy here, so a barrier from the separate reactants probably grows too fast with temperature, by roughly 15 kJ/mol in 100 K, and these rates give no reliable activation energy."}, "known_errors": "These calculations missed their check against measurements, in every method. On 31 measured rates of molecules in water, ωB97M-V's barriers are 13 kJ/mol (17%) off on average, which is over a hundredfold in rate. It orders 49 of 53 clearly different pairs of molecules' rates rightly, but its differences are about as far off as the measured ones are large. Against 19 etch rates of Si, Ge and their compounds, each taken as one site's barrier, it's 27 kJ/mol (30%) off, and orders only 16 of 21 clear pairs rightly, so it doesn't predict selectivities. Its 22 activation energies are 30 kJ/mol (51%) too low on average. No molecule tested an oxidation, fluoride's attack on Si, or any bond of Si or Ge but Si–O, and nothing tested HfO₂, ZrO₂, a low-k film or any III–V compound but AlN. For Si–N bonds, ωB97M-V's barriers are 38 kJ/mol (40%) too low on average against six etch rates of silicon nitride, and they wrongly make it faster than silica in dilute HF. In our own tests, three new searches in place of the one, with an earlier and less thorough way of following them up, moved 102 barriers by 4 kJ/mol (6%) on average, 13 of them by over 10, and by at most 26. Converging and vibrating the structures again in a triple-zeta basis on every atom moved 21 smaller cases' barriers by 1.2 kJ/mol (1.4%) on average, and by at most 4. The forces leave out the grid's response. Adding it, on a finer grid, moved 34 structures' free energies by 0.3 kJ/mol on average (0.4% of a typical barrier), and by at most 3.", "separate_reactants": {"about": "The zero of every level is the cluster alone at 1 mol/L, and the etchant together with its waters at 1 mol/L, each in the continuum. The etchant's waters are arranged as in a further search, for forms with fewer hydrogen bonds, whose softer vibrations lower the free energy. ", "cluster": {"centre": "Si2", "centre's_charge": 1.85, "centre's_neighbours": [{"atoms": "Si2–N8", "group": "NH(Si), which leaves", "length_ang": 1.714, "bond_order": 0.77, "charge": -1.21, "hydrogen_bonds_accepted": 0}, {"atoms": "Si2–O1", "group": "OH", "length_ang": 1.651, "bond_order": 0.73, "charge": -0.91, "hydrogen_bonds_accepted": 0, "angle_from_the_leaving_atom": 110}, {"atoms": "Si2–O3", "group": "OH", "length_ang": 1.653, "bond_order": 0.73, "charge": -0.91, "hydrogen_bonds_accepted": 0, "angle_from_the_leaving_atom": 116}, {"atoms": "Si2–N4", "group": "NH(Si)", "length_ang": 1.709, "bond_order": 0.78, "charge": -1.21, "hydrogen_bonds_accepted": 0, "angle_from_the_leaving_atom": 106}], "highest_filled_eV": -9.532, "lowest_empty_eV": 0.694}, "etchant_with_its_waters": {"molecules": "HF₂⁻ + 3 H₂O", "highest_filled_eV": -11.33, "imaginary_modes_counted_as_real_per_cm": ["52i"]}}, "mechanism": "associative: the centre takes a new group, and the bond breaks afterwards", "lowest_path_found": [{"point": "the reactants' complex", "molecules": "Si₃H₉N₃O₂ + HF₂⁻ + 3 H₂O", "free_energy_at_25_C_kJ_per_mol": {"ωB97M-V": 24.0, "PBE0-D3(BJ)": 18.3, "r²SCAN-D4": 13.5, "LC-ωPBE-D3(BJ)": 27.8, "ωB97M-V in C-PCM": 17.1}, "energy_without_thermal_terms_by_ωB97M-V_kJ_per_mol": -52.3, "centre": "Si2", "centre's_charge": 1.83, "centre's_neighbours": [{"atoms": "Si2–N8", "group": "NH(Si), which leaves", "length_ang": 1.718, "bond_order": 0.77, "charge": -1.2, "hydrogen_bonds_accepted": 0}, {"atoms": "Si2–O1", "group": "OH", "length_ang": 1.659, "bond_order": 0.71, "charge": -0.92, "hydrogen_bonds_accepted": 1, "angle_from_the_leaving_atom": 115}, {"atoms": "Si2–O3", "group": "OH", "length_ang": 1.64, "bond_order": 0.77, "charge": -0.94, "hydrogen_bonds_accepted": 0, "angle_from_the_leaving_atom": 106}, {"atoms": "Si2–N4", "group": "NH(Si)", "length_ang": 1.713, "bond_order": 0.77, "charge": -1.22, "hydrogen_bonds_accepted": 0, "angle_from_the_leaving_atom": 106}]}, {"point": "saddle 1", "what": "Between the two ends of its descents, Si2–F9 forms.", "unstable_mode_per_cm": "162i", "that_mode_mostly_changes": ["Si2–F9"], "free_energy_at_25_C_kJ_per_mol": {"ωB97M-V": 67.3, "PBE0-D3(BJ)": 71.0, "r²SCAN-D4": 57.7, "LC-ωPBE-D3(BJ)": 73.3, "ωB97M-V in C-PCM": 71.3}, "energy_without_thermal_terms_by_ωB97M-V_kJ_per_mol": -23.6, "centre": "Si2", "centre's_charge": 1.84, "centre's_neighbours": [{"atoms": "Si2–N8", "group": "NH₂(Si), which leaves", "length_ang": 1.832, "bond_order": 0.56, "charge": -0.99, "hydrogen_bonds_accepted": 0}, {"atoms": "Si2–O1", "group": "OH", "length_ang": 1.642, "bond_order": 0.78, "charge": -0.89, "hydrogen_bonds_accepted": 0, "angle_from_the_leaving_atom": 115}, {"atoms": "Si2–O3", "group": "OH", "length_ang": 1.647, "bond_order": 0.76, "charge": -0.9, "hydrogen_bonds_accepted": 0, "angle_from_the_leaving_atom": 110}, {"atoms": "Si2–N4", "group": "NH(Si)", "length_ang": 1.74, "bond_order": 0.72, "charge": -1.21, "hydrogen_bonds_accepted": 0, "angle_from_the_leaving_atom": 101}, {"atoms": "Si2–F9", "group": "F", "length_ang": 2.234, "bond_order": 0.21, "charge": -0.69, "hydrogen_bonds_accepted": 2, "angle_from_the_leaving_atom": 80}]}, {"point": "intermediate 1", "what": "an adduct", "molecules": "Si₃H₁₀N₃O₂F + F⁻ + 3 H₂O", "free_energy_at_25_C_kJ_per_mol": {"ωB97M-V": 12.8, "PBE0-D3(BJ)": 16.5, "r²SCAN-D4": 7.7, "LC-ωPBE-D3(BJ)": 16.7, "ωB97M-V in C-PCM": 20.1}, "energy_without_thermal_terms_by_ωB97M-V_kJ_per_mol": -80.9, "note": "It's the same molecule as intermediate 2, but for its conformer and any protons away from the centre, with a like group named as the one that leaves. So no saddle need be crossed between them.", "centre": "Si2", "centre's_charge": 1.85, "centre's_neighbours": [{"atoms": "Si2–N8", "group": "NH₂(Si), which leaves", "length_ang": 1.978, "bond_order": 0.42, "charge": -0.95, "hydrogen_bonds_accepted": 0}, {"atoms": "Si2–O1", "group": "OH", "length_ang": 1.681, "bond_order": 0.68, "charge": -0.89, "hydrogen_bonds_accepted": 1, "angle_from_the_leaving_atom": 86}, {"atoms": "Si2–O3", "group": "OH", "length_ang": 1.684, "bond_order": 0.68, "charge": -0.89, "hydrogen_bonds_accepted": 1, "angle_from_the_leaving_atom": 86}, {"atoms": "Si2–N4", "group": "NH(Si)", "length_ang": 1.737, "bond_order": 0.75, "charge": -1.2, "hydrogen_bonds_accepted": 0, "angle_from_the_leaving_atom": 93}, {"atoms": "Si2–F9", "group": "F", "length_ang": 1.722, "bond_order": 0.5, "charge": -0.65, "hydrogen_bonds_accepted": 0, "angle_from_the_leaving_atom": 175}]}, {"point": "saddle 2", "what": "Between the two ends of its descents, Si2–N8 breaks.", "unstable_mode_per_cm": "172i", "that_mode_mostly_changes": ["Si2–N8"], "free_energy_at_25_C_kJ_per_mol": {"ωB97M-V": 14.1, "PBE0-D3(BJ)": 17.8, "r²SCAN-D4": 6.5, "LC-ωPBE-D3(BJ)": 23.0, "ωB97M-V in C-PCM": 16.7}, "energy_without_thermal_terms_by_ωB97M-V_kJ_per_mol": -76.5, "centre": "Si2", "centre's_charge": 1.89, "centre's_neighbours": [{"atoms": "Si2–N8", "group": "NH₂(Si), which leaves", "length_ang": 2.392, "bond_order": 0.22, "charge": -0.98, "hydrogen_bonds_accepted": 0}, {"atoms": "Si2–O1", "group": "OH", "length_ang": 1.672, "bond_order": 0.7, "charge": -0.89, "hydrogen_bonds_accepted": 1, "angle_from_the_leaving_atom": 78}, {"atoms": "Si2–O3", "group": "OH", "length_ang": 1.628, "bond_order": 0.8, "charge": -0.94, "hydrogen_bonds_accepted": 0, "angle_from_the_leaving_atom": 86}, {"atoms": "Si2–N4", "group": "NH(Si)", "length_ang": 1.725, "bond_order": 0.74, "charge": -1.21, "hydrogen_bonds_accepted": 0, "angle_from_the_leaving_atom": 88}, {"atoms": "Si2–F9", "group": "F", "length_ang": 1.673, "bond_order": 0.54, "charge": -0.63, "hydrogen_bonds_accepted": 0, "angle_from_the_leaving_atom": 173}]}, {"point": "the products' complex", "molecules": "Si₃H₁₀N₃O₂F + F⁻ + 3 H₂O", "free_energy_at_25_C_kJ_per_mol": {"ωB97M-V": -29.5, "PBE0-D3(BJ)": -30.1, "r²SCAN-D4": -43.3, "LC-ωPBE-D3(BJ)": -20.4, "ωB97M-V in C-PCM": -31.8}, "energy_without_thermal_terms_by_ωB97M-V_kJ_per_mol": -113.2, "centre": "Si2", "centre's_charge": 1.94, "centre's_neighbours": [{"atoms": "Si2–N8", "group": "NH₂(Si), which leaves", "length_ang": 4.948, "bond_order": 0, "charge": -1.02, "hydrogen_bonds_accepted": 1}, {"atoms": "Si2–O1", "group": "OH", "length_ang": 1.625, "bond_order": 0.79, "charge": -0.96, "hydrogen_bonds_accepted": 0}, {"atoms": "Si2–O3", "group": "OH", "length_ang": 1.625, "bond_order": 0.78, "charge": -0.94, "hydrogen_bonds_accepted": 0}, {"atoms": "Si2–N4", "group": "NH(Si)", "length_ang": 1.703, "bond_order": 0.78, "charge": -1.21, "hydrogen_bonds_accepted": 0}, {"atoms": "Si2–F9", "group": "F", "length_ang": 1.622, "bond_order": 0.6, "charge": -0.6, "hydrogen_bonds_accepted": 0}]}], "barrier": {"at_25_C_kJ_per_mol": {"ωB97M-V": 67.3, "PBE0-D3(BJ)": 71.0, "r²SCAN-D4": 57.7, "LC-ωPBE-D3(BJ)": 73.3, "ωB97M-V in C-PCM": 71.3}, "range_over_the_methods_kJ_per_mol": 15.6, "that_range_as_percent_of_ωB97M-V's_barrier": 23, "by_ωB97M-V_it_runs": "from the separate reactants to saddle 1", "its_parts_by_ωB97M-V_kJ_per_mol": {"energy_in_a_vacuum": -62.4, "the_continuum": 38.9, "zero_point_energy": 23.4, "thermal_enthalpy": -8.4, "minus_T_times_entropy": 75.9}, "the_same_rise_by_the_structures'_B3LYP-D4_kJ_per_mol": 74.9}, "rates": [{"celsius": 25, "barrier_by_ωB97M-V_kJ_per_mol": 67.3, "log10_of_the_rate_per_second_with_1_mol_per_L_of_etchant": {"ωB97M-V": 1.0, "PBE0-D3(BJ)": 0.4, "r²SCAN-D4": 2.7, "LC-ωPBE-D3(BJ)": 0.0, "ωB97M-V in C-PCM": 0.3}, "log10_of_the_dilute_rate_constant_from_the_separate_reactants_by_ωB97M-V_L_per_mol_s": 1.0}, {"celsius": 80, "barrier_by_ωB97M-V_kJ_per_mol": 80.5, "log10_of_the_rate_per_second_with_1_mol_per_L_of_etchant": {"ωB97M-V": 1.0, "PBE0-D3(BJ)": 0.4, "r²SCAN-D4": 2.4, "LC-ωPBE-D3(BJ)": 0.1, "ωB97M-V in C-PCM": 0.4}}], "another_path": {"mechanism": "associative: the centre takes a new group, and the bond breaks afterwards", "points": ["the reactants' complex", {"point": "saddle 3", "what": "Between the two ends of its descents, Si2–F9 forms.", "unstable_mode_per_cm": "155i", "that_mode_mostly_changes": ["Si2–F9"], "free_energy_at_25_C_kJ_per_mol": {"ωB97M-V": 69.6, "PBE0-D3(BJ)": 74.1, "r²SCAN-D4": 61.0, "LC-ωPBE-D3(BJ)": 75.0, "ωB97M-V in C-PCM": 76.4}, "energy_without_thermal_terms_by_ωB97M-V_kJ_per_mol": -22.1, "centre": "Si2", "centre's_charge": 1.84, "centre's_neighbours": [{"atoms": "Si2–N8", "group": "NH(Si), which leaves", "length_ang": 1.74, "bond_order": 0.72, "charge": -1.21, "hydrogen_bonds_accepted": 0}, {"atoms": "Si2–O1", "group": "OH", "length_ang": 1.643, "bond_order": 0.78, "charge": -0.89, "hydrogen_bonds_accepted": 0, "angle_from_the_leaving_atom": 99}, {"atoms": "Si2–O3", "group": "OH", "length_ang": 1.647, "bond_order": 0.76, "charge": -0.9, "hydrogen_bonds_accepted": 0, "angle_from_the_leaving_atom": 101}, {"atoms": "Si2–N4", "group": "NH₂(Si)", "length_ang": 1.832, "bond_order": 0.56, "charge": -0.99, "hydrogen_bonds_accepted": 0, "angle_from_the_leaving_atom": 101}, {"atoms": "Si2–F9", "group": "F", "length_ang": 2.22, "bond_order": 0.21, "charge": -0.68, "hydrogen_bonds_accepted": 2, "angle_from_the_leaving_atom": 179}]}, {"point": "intermediate 2", "what": "an adduct", "molecules": "Si₃H₁₀N₃O₂F + F⁻ + 3 H₂O", "free_energy_at_25_C_kJ_per_mol": {"ωB97M-V": 9.7, "PBE0-D3(BJ)": 12.8, "r²SCAN-D4": 3.6, "LC-ωPBE-D3(BJ)": 14.4, "ωB97M-V in C-PCM": 12.2}, "energy_without_thermal_terms_by_ωB97M-V_kJ_per_mol": -77.4, "note": "It's the same molecule as intermediate 1, but for its conformer and any protons away from the centre, with a like group named as the one that leaves. So no saddle need be crossed between them.", "centre": "Si2", "centre's_charge": 1.85, "centre's_neighbours": [{"atoms": "Si2–N8", "group": "NH(Si), which leaves", "length_ang": 1.741, "bond_order": 0.74, "charge": -1.2, "hydrogen_bonds_accepted": 0}, {"atoms": "Si2–O1", "group": "OH", "length_ang": 1.685, "bond_order": 0.67, "charge": -0.89, "hydrogen_bonds_accepted": 1, "angle_from_the_leaving_atom": 120}, {"atoms": "Si2–O3", "group": "OH", "length_ang": 1.657, "bond_order": 0.75, "charge": -0.95, "hydrogen_bonds_accepted": 0, "angle_from_the_leaving_atom": 120}, {"atoms": "Si2–N4", "group": "NH₂(Si)", "length_ang": 2.056, "bond_order": 0.38, "charge": -0.96, "hydrogen_bonds_accepted": 0, "angle_from_the_leaving_atom": 91}, {"atoms": "Si2–F10", "group": "F", "length_ang": 1.712, "bond_order": 0.5, "charge": -0.65, "hydrogen_bonds_accepted": 0, "angle_from_the_leaving_atom": 92}]}, "intermediate 1", "saddle 2", "the products' complex"], "barrier_at_25_C_kJ_per_mol": {"ωB97M-V": 69.6, "PBE0-D3(BJ)": 74.1, "r²SCAN-D4": 61.0, "LC-ωPBE-D3(BJ)": 75.0, "ωB97M-V in C-PCM": 76.4}}, "net_reaction": {"about": "That bond's reaction with the neutral reagent, between separate molecules in the continuum with no explicit water, each at 1 mol/L but for water, which is pure. Against eight measured equilibria, ωB97M-V's net reactions are 28 kJ/mol (109%) too favourable for the four in which HF replaces a borate's OH, and 6 (47%) off on average for the rest. Against the NBS tables (Wagman et al., J. Phys. Chem. Ref. Data 11, Suppl. 2, 1982), ωB97M-V in SMD hydrates a lone HF 14 kJ/mol (43%) too weakly, and a water 4 kJ/mol (16%) too strongly, which by itself makes the side with HF too high.", "smiles": "F + O[Si]1(O)N[SiH2]N[SiH2]N1 >> N[SiH2]N[SiH2]N[Si](O)(O)F", "free_energy_at_25_C_kJ_per_mol": {"ωB97M-V": -70.0, "PBE0-D3(BJ)": -71.3, "r²SCAN-D4": -80.2, "LC-ωPBE-D3(BJ)": -65.5, "CCSD(T)": -67.3, "ωB97M-V in C-PCM": -71.4}, "energy_without_thermal_terms_by_ωB97M-V_kJ_per_mol": -112.8}, "other_saddles_or_held_points": {"about": "These are the structures' own B3LYP-D4 energies, with no thermal terms, above the reactants' complex. None is on the paths above.", "list": [{"between": ["intermediate 1", "an adduct"], "is_a_saddle": true, "energy_kJ_per_mol": 48.1, "changing_bonds_ang": ["N–H 1.42", "F–H 1.15", "O–H 1.20", "O–H 1.13"]}, {"between": ["the reactants' complex", "an adduct"], "is_a_saddle": true, "energy_kJ_per_mol": 53.6, "changing_bonds_ang": ["Si–F 2.23"]}]}, "starts_in_the_search": 9347, "series": ["Si(OH)₂ in a ring of NH and SiH₂, in which what changes is the ring's size", "Si(OH)₂–NH in the ring Si(OH)₂NH(SiH₂NH)₂ with each etchant"], "structures_ang": {"the separate cluster": ["O 2.888 0.166 -0.061", "Si 1.326 0.661 0.145", "O 1.618 2.244 0.519", "N 0.466 -0.119 1.399", "Si -0.906 -1.169 1.276", "N -1.825 -0.669 -0.099", "Si -1.240 0.029 -1.561", "N 0.431 0.388 -1.290", "H 3.028 -0.765 -0.286", "H 0.852 2.788 0.754", "H 0.819 0.038 2.346", "H -0.475 -2.589 1.155", "H -1.737 -1.056 2.500", "H -2.838 -0.775 -0.021", "H -1.320 -0.876 -2.740", "H -2.066 1.223 -1.889", "H 0.979 0.482 -2.148"], "the reactants' complex": ["O -0.171 -0.430 -1.665", "Si 0.254 0.901 -0.769", "O 1.565 1.529 -1.528", "N 0.480 0.406 0.855", "Si -0.236 1.135 2.247", "N -1.823 1.695 1.835", "Si -2.278 2.377 0.320", "N -0.918 2.156 -0.724", "F 1.443 -2.414 1.253", "F -0.735 -3.082 1.437", "O -2.148 -1.806 -0.435", "O 3.620 -0.227 -1.880", "O 1.917 -2.305 -1.400", "H -0.919 -0.954 -1.270", "H 2.332 0.927 -1.705", "H 0.902 -0.518 1.003", "H -0.336 0.136 3.338", "H 0.600 2.267 2.734", "H -2.565 1.525 2.516", "H -3.526 1.711 -0.147", "H -2.568 3.835 0.361", "H -0.831 2.853 -1.466", "H 0.334 -2.764 1.358", "H -2.732 -1.173 0.010", "H -1.670 -2.271 0.294", "H 3.937 -0.295 -2.794", "H 3.101 -1.058 -1.723", "H 1.143 -1.745 -1.629", "H 1.829 -2.413 -0.425"], "saddle 1": ["O 2.579 0.432 0.102", "Si 1.208 0.135 0.956", "O 0.744 0.924 2.325", "N 1.627 -1.427 1.597", "Si 0.662 -2.407 2.628", "N -0.890 -2.349 1.854", "Si -1.012 -1.922 0.204", "N -0.259 -0.285 -0.057", "F 0.709 2.151 0.133", "F 0.106 -0.129 -2.638", "O -1.927 2.288 -0.261", "O -2.188 1.089 -2.783", "O 1.250 2.270 -2.496", "H 2.570 1.275 -0.375", "H 0.429 1.823 2.136", "H 2.564 -1.764 1.378", "H 1.274 -3.759 2.675", "H 0.493 -1.933 4.025", "H -1.747 -2.474 2.393", "H -2.426 -1.801 -0.199", "H -0.254 -2.805 -0.703", "H -0.026 -0.213 -1.108", "H -0.972 0.453 0.071", "H -2.042 1.951 -1.179", "H -0.955 2.402 -0.152", "H -1.311 0.611 -2.800", "H -2.150 1.713 -3.522", "H 1.070 2.377 -1.535", "H 0.874 1.373 -2.668"], "intermediate 1": ["O 0.647 -2.005 -0.592", "Si 0.672 -0.583 -1.490", "O 1.968 0.476 -1.307", "N -0.693 -0.162 -2.477", "Si -2.062 0.885 -2.443", "N -2.635 0.897 -0.811", "Si -1.841 0.056 0.449", "N -0.091 0.292 0.112", "F 1.444 -1.382 -2.806", "F 1.213 -0.086 2.600", "O 0.473 -2.571 2.161", "O 0.033 2.060 3.477", "O 3.353 0.496 1.174", "H 0.999 -2.767 -1.075", "H 2.647 0.366 -1.990", "H -0.606 -0.606 -3.393", "H -3.055 0.349 -3.411", "H -1.771 2.286 -2.855", "H -3.349 1.579 -0.552", "H -2.186 0.655 1.756", "H -2.059 -1.402 0.473", "H 0.079 1.301 0.018", "H 0.467 1.227 3.143", "H 0.758 -1.666 2.444", "H 0.488 -2.491 1.185", "H 0.470 0.028 0.949", "H -0.894 1.976 3.208", "H 2.590 0.277 1.767", "H 2.943 0.515 0.285"], "saddle 2": ["O -1.264 -1.699 1.482", "Si -0.745 -1.672 -0.107", "O 0.848 -1.795 -0.422", "N -1.788 -0.983 -1.295", "Si -1.591 0.190 -2.542", "N -1.122 1.666 -1.759", "Si -1.218 1.849 -0.045", "N -0.243 0.553 0.615", "F -1.121 -3.275 -0.406", "F 2.521 0.097 -0.077", "O 2.897 -0.041 2.485", "O 0.687 -1.367 3.557", "O 1.933 1.683 -2.104", "H -1.656 -2.549 1.737", "H 1.499 -1.047 -0.288", "H -2.574 -1.608 -1.489", "H -0.555 -0.160 -3.549", "H -2.891 0.298 -3.250", "H -1.114 2.520 -2.319", "H -2.570 1.683 0.537", "H -0.714 3.204 0.287", "H 0.764 0.667 0.436", "H 2.786 0.049 1.498", "H 1.443 -0.887 3.148", "H 2.949 0.868 2.817", "H 0.032 -1.474 2.838", "H -0.353 0.448 1.626", "H 0.958 1.684 -2.060", "H 2.201 1.097 -1.351"], "the products' complex": ["O -1.833 0.132 1.950", "Si -1.634 -1.335 1.281", "O -0.122 -1.904 1.455", "N -2.092 -1.467 -0.354", "Si -1.147 -1.201 -1.783", "N 0.042 0.007 -1.482", "Si 1.687 0.064 -1.968", "N 2.735 0.054 -0.579", "F -2.646 -2.273 2.135", "F -0.867 1.987 0.534", "O 1.594 1.690 1.446", "O -2.745 2.395 -1.257", "O 1.411 -0.454 3.080", "H -1.469 0.910 1.414", "H 0.485 -1.415 2.080", "H -3.099 -1.516 -0.520", "H -0.411 -2.406 -2.242", "H -2.134 -0.845 -2.836", "H -0.271 0.786 -0.885", "H 2.035 1.320 -2.678", "H 1.889 -1.085 -2.889", "H 2.766 -0.809 -0.032", "H 3.693 0.375 -0.735", "H 0.673 1.852 1.116", "H 2.030 1.187 0.711", "H -2.363 2.106 -2.099", "H -2.023 2.254 -0.592", "H 2.314 -0.785 3.196", "H 1.503 0.376 2.534"], "saddle 3": ["O -0.307 2.538 0.633", "Si -0.350 1.351 -0.502", "O -1.555 1.125 -1.602", "N 0.335 -0.261 0.035", "Si 1.731 -0.938 -0.921", "N 1.582 -0.480 -2.561", "Si 1.468 1.197 -2.994", "N 0.934 1.920 -1.529", "F -1.985 0.651 0.828", "F 1.129 -0.342 2.501", "O -1.154 0.645 3.412", "O -0.002 -2.762 2.369", "O -2.363 -1.937 1.009", "H -0.956 2.427 1.344", "H -2.359 0.757 -1.202", "H -0.428 -0.951 0.078", "H 1.662 -2.405 -0.783", "H 2.916 -0.374 -0.249", "H 1.472 -1.209 -3.266", "H 2.761 1.825 -3.367", "H 0.554 1.305 -4.160", "H 1.367 2.803 -1.259", "H 0.664 -0.207 1.067", "H -1.597 0.660 2.535", "H -0.258 0.296 3.179", "H 0.461 -1.896 2.477", "H -0.817 -2.531 1.874", "H -2.322 -0.949 0.930", "H -2.584 -2.258 0.122"], "intermediate 2": ["O -0.287 -2.196 0.994", "Si -1.317 -0.875 0.810", "O -1.122 0.457 1.777", "N 0.164 -0.159 -0.423", "Si -0.298 0.969 -1.735", "N -1.275 0.055 -2.800", "Si -2.485 -1.025 -2.203", "N -2.475 -0.848 -0.490", "F 1.154 1.674 1.469", "F -2.465 -1.534 1.896", "O 2.508 -2.214 1.227", "O 3.056 0.235 2.465", "O 1.803 3.677 -0.068", "H -0.640 -2.867 1.596", "H 1.534 2.922 0.521", "H 0.667 -0.962 -0.816", "H -0.981 2.090 -1.060", "H 0.903 1.449 -2.451", "H -0.988 -0.008 -3.778", "H -2.179 -2.399 -2.688", "H -3.856 -0.696 -2.670", "H -0.298 1.000 1.676", "H -3.414 -0.985 -0.111", "H 2.723 -1.355 1.657", "H 1.530 -2.207 1.142", "H 3.894 0.618 2.167", "H 2.348 0.829 2.087", "H 0.969 4.039 -0.400", "H 0.829 0.317 0.210"]}, "run_times": ["search by a learned potential (OrbMol-v2) plus a model of solvation (29 atoms): 1,001 s on 32 vCPUs (AMD EPYC).", "convergence of saddles, with the descents to their ends, by B3LYP-D4 in C-PCM water, in PySCF, 5 runs (29 atoms): 650 to 1,213 s each on 16 vCPUs (AMD EPYC, Intel Xeon).", "relaxation of the lowest candidates by B3LYP-D4 in C-PCM water, in PySCF, 5 runs (29 atoms): 47 to 645 s each on 16 vCPUs (AMD EPYC, Intel Xeon).", "vibrations by B3LYP-D4 in C-PCM water, in PySCF, 7 runs (29 atoms): 588 to 858 s each on 32 vCPUs (AMD EPYC, Intel Xeon).", "def2-TZVPD single points in PySCF, in four functionals in SMD water, and in ωB97M-V also in C-PCM and a vacuum, 9 runs (29 atoms): 551 to 1,026 s each on 8 vCPUs (AMD EPYC, Intel Xeon).", "search by a learned potential (OrbMol-v2) plus a model of solvation, 3 runs (12 to 19 atoms): 175 to 333 s each on 16 vCPUs (AMD EPYC).", "relaxation of the lowest candidates by B3LYP-D4 in C-PCM water, in PySCF, 2 runs (17 to 19 atoms): 213 to 252 s each on 8 vCPUs (AMD EPYC, Intel Xeon).", "vibrations by B3LYP-D4 in C-PCM water, in PySCF, 2 runs (17 to 19 atoms): 211 to 235 s each on 16 vCPUs (AMD EPYC).", "relaxation of the lowest candidates by B3LYP-D4 in C-PCM water, in PySCF, 2 runs (2 to 12 atoms): 12 to 105 s each on 4 vCPUs (AMD EPYC).", "vibrations by B3LYP-D4 in C-PCM water, in PySCF, 2 runs (2 to 12 atoms): 7 to 189 s each on 4 vCPUs (AMD EPYC).", "search by a learned potential (OrbMol-v2) plus a model of solvation (2 atoms): 11 s on 4 vCPUs (AMD EPYC).", "def2-TZVPD single points in PySCF, in four functionals in SMD water, and in ωB97M-V also in C-PCM and a vacuum, 4 runs (2 to 19 atoms): 11 to 407 s each on 4 vCPUs (AMD EPYC, Intel Xeon)."]}